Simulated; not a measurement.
{"formula": "RbIn2TiBr6", "space_group": "P-1", "property": "magnetic ordering temperature, exchange couplings and magnons", "method": {"name": "r²SCAN+U+rVV10 (U = 1.4 eV on Ti) fit to collinear orders' energies, with a classical Monte Carlo", "program": "The DFT code and UppASD 6.0.2", "known_error": "On oxides and fluorides with a U it was mostly too low, and came within a quarter of the measured ordering temperature for 7 of 9 in our first test but only 1 of 11 in a second, where it gave 0.1 to 2 times the measured one, and it was far too high for a ferromagnetic iodide."}, "notes": ["These values belong to the calculated collinear order, which may well not be the real one, and another order would have others.", "The couplings are from the energies of collinear orders, with the relaxed crystal held. 18 runs were made, in cells of up to 40 atoms. The k-meshes have 6 to 18 points.", "The model leaves out anisotropy, which can hold a collinear order against a small gain.", "The Curie–Weiss temperature is much rougher than an ordering temperature, and can have the wrong sign where couplings compete.", "A coupling's neighbours are the number of such pairs that an atom of its first site has, on average.", "With the same couplings, quantum spins S would have mean-field and Curie–Weiss temperatures (S + 1)/S times as large as these classical ones.", "With a U the couplings and magnons may still be too strong. Classical spins order too low, which can hide that in the temperature.", "The remaining notes are on the crystal's structure and ground state.", "In our tests on five chlorides and bromides, the gap in r²SCAN with a U was up to 1.5 eV too narrow.", "r²SCAN+U+rVV10 can choose the wrong magnetic order, or give one to a crystal that really has none.", "A U can give moments to a compound with one d electron that really has none, as it does the metal SrVO₃, and VO₂, whose ions really pair.", "With a U, an order of the d orbitals can distort a crystal far more than it really does."], "caution": "Some of these results are doubtful; see the notes after them.", "values": {"curie_temperature_K": null, "mean_field_temperature_K": null, "curie_weiss_temperature_K": -0.002, "model_keeps_the_order": false, "magnon_bandwidth_meV": null, "mean_spins_with_what_they_induce_μB": {"Ti": 1.0}, "chief_couplings": [{"pair": "Ti–Ti", "distance_Å": 7.37, "neighbours": 2, "J_meV": -0.04}, {"pair": "Ti–Ti", "distance_Å": 7.39, "neighbours": 2, "J_meV": 0.02}, {"pair": "Ti–Ti", "distance_Å": 7.42, "neighbours": 2, "J_meV": -0.04}, {"pair": "Ti–Ti", "distance_Å": 8.47, "neighbours": 2, "J_meV": 0.02}, {"pair": "Ti–Ti", "distance_Å": 8.54, "neighbours": 2, "J_meV": 0.04}]}, "structure": {"cell": {"a": 7.366, "b": 7.392, "c": 7.421, "alpha": 70.27, "beta": 69.88, "gamma": 70.72}, "sites": [["Rb", "1a", 0, 0, 0], ["In", "2i", 0.2642, 0.2836, 0.2567], ["Ti", "1h", 0.5, 0.5, 0.5], ["Br", "2i", 0.178, 0.6695, 0.3745], ["Br", "2i", 0.3237, 0.6233, 0.8236], ["Br", "2i", 0.3789, 0.1818, 0.6675]], "relaxed_in": "r²SCAN+U+rVV10 (U = 1.4 eV on Ti)", "starting_structure": "a calculated one from the Alexandria database"}, "ground_state": {"method": "r²SCAN+U+rVV10", "program": "dft", "energy_above_hull_meV_per_atom": 47, "magnetic_order": "ferromagnetic", "kind_of_order_is_decided_in_this_method": false}, "notes_on_the_results": {"notes": ["They are fitted to E = −Σ J e·e over pairs of unit vectors, so a positive J favours parallel spins. There are 6 couplings, out to 8.5 Å, which take in those of longer bonds. Of the couplings, 1 is too small to tell from none, and taken as none. The fit misses the energies by 0.00 meV per spin, where those energies span 0.24 meV per spin. One of the orders lies 0.12 meV per spin below the calculated order.", "All of one atom's couplings add up to: Ti 0.00 meV.", "Cooled in UppASD, the model ends in another collinear order, 0.12 meV per spin below this order. In that state the Ti–Ti pairs at 7.37 Å that are parallel in this order have a mean cosine of −1.00, and the Ti–Ti pairs at 7.42 Å that are parallel in this order have a mean cosine of −1.00.", "In a classical Monte Carlo (UppASD) the cooled state orders at 0.62 K, against 0.94 K in mean field. Since that state isn't the collinear order that was calculated, neither of its temperatures is given as a value. In one direction the order has next to no stiffness, so the Monte Carlo's figure depends much on the shape of the sample that was simulated, and isn't given as a value.", "The remaining notes are on the crystal's structure and ground state.", "The crystal's relaxation moved far from the starting structure.", "The crystal's relaxation began in space group R3 with 10 atoms in the primitive cell, and didn't keep that symmetry.", "The magnetic order is undecided, since the lowest states are too close to rank with confidence. The spins lie 7.4 Å or more apart and hardly couple, so they would be paramagnetic at all but the lowest temperatures.", "The gap depends on the order: in r²SCAN+U+rVV10 and on the same k-points, another state, with opposed spins and no net moment, has a gap that is 0.30 eV wider."]}, "run_times": {"this_property": ["r²SCAN+U+rVV10 single point, 18 runs (spin-polarised): from 14 s to 43 s (both of those: 20 atoms, 18 k-points) on 16 vCPUs, summing to 8.2 min.", "UppASD, classical Heisenberg Monte Carlo temperature scan with the model's ground state (1 spin and 5 couplings per cell, supercells of some thousands of spins): 30 s on 16 vCPUs (AMD EPYC).", "Together these used 2.3 vCPU-hours."]}}